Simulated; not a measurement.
{"material": "amorphous SiO₂/largely crystalline HfO₂ with an oxide layer of 75% Ba and 25% Cs", "family": "dipole layers between amorphous silica and largely crystalline hafnia", "design": {"dopant": "Ba", "codopant": "Cs", "share": 25}, "added_cations_1e14_per_cm2": {"Ba": 5.44, "Cs": 1.81}, "method": "Learned potentials made this structure. NEP89 quenched the two films, and PET-MAD relaxed them, and then, with every mass set to 25 u, melted the middle of the stack at 5000 K, held it at 3200 K for 4.5 ps, cooled it to 1400 K in 9 ps and then to 100 K, and relaxed it. r²SCAN at 500 eV (PAW, Γ point, dipole correction) then relaxed it for up to 12 steps, towards 0.12 eV/Å. Atoms tagged 0 stayed where the potentials put them, and those tagged 2 moved as one body. The undoped stacks' and crystalline oxides' values were calculated beforehand in the DFT code, with the same PAW files. A threshold shift is the vacuum step of a blank, which is the same stack with a layer of HfO₂, less this stack's.", "check_against_measurements": "This method missed its check: for six elements, differences between mean shifts were 0.32 V off, where 0.25 was allowed and predicting no change gives 0.44. That supports a large change's direction, and not its size. The other quantities are unchecked. No measured shift was compared for Ba. No measured shift was compared for Cs.", "limits": "There is no silicon channel, gate metal or fixed charge, and the layer was put at the interface by hand. The potentials have no explicit long-range electrostatics. PET-MAD's energies favour large dipoles more than r²SCAN's do, so it probably exaggerates differences between layers. The slab's free faces can set its gap. The melt's height is fixed by an assumed volume for each oxide, which the added thickness mostly repeats.", "note": "This is one small glass. Its step scatters from glass to glass by 0.6 to 1.2 V, depending on the layer, so only the mean of many is a prediction. A state's shares are as the DFT code divides it among the atoms, and another division would give other shares.", "zero_of_the_shifts": "The blank only adds HfO₂ to HfO₂, which should shift nothing, yet its vacuum step lies 0.26 ± 0.05 V from that of the stack with no layer, for an unknown cause. So the zero of these shifts is unsure by about that much, and those from the blank were mostly more negative than the measured ones.", "threshold_shift_of_all_cells_V": {"mean": -1.542, "standard_error": 0.089, "cells": 127, "mean_from_the_stack_with_no_layer": -1.273}, "r2SCAN": {"vacuum_step_hafnia_less_silica_eV": 1.252, "slab_gap_eV": 2.491, "highest_filled_state_shares": {"O": 0.92, "Si": 0.0, "Hf": 0.02, "Cs": 0.0, "Ba": 0.06}, "lowest_empty_state_shares": {"O": 0.61, "Si": 0.38, "Hf": 0.0, "Cs": 0.01, "Ba": 0.01}, "threshold_shift_V": -2.218, "largest_force_left_eV_per_angstrom": 0.196, "dopants": {"Ba": {"effective_coordination_number": 4.87, "oxygen_bond_angstrom": 2.661, "share_of_its_oxygens_on_Si": 0.55, "share_of_its_oxygens_on_Hf": 0.59}, "Cs": {"effective_coordination_number": 7.66, "oxygen_bond_angstrom": 3.162, "share_of_its_oxygens_on_Si": 0.76, "share_of_its_oxygens_on_Hf": 0.24}}, "Si_O_Si_bridges": 43, "oxygens_on_one_Si": 10, "O_O_bonds": 0}, "HSE06_on_that_structure": {"vacuum_step_hafnia_less_silica_eV": 1.195, "slab_gap_eV": 3.396}, "structure_from_the_learned_potentials": {"cell_angstrom": [10.5, 10.5, 30.0], "elements": "O Si Si Si O O O Si O O O O O O O Si O O Si Si O O Si O O Si O O Si O Si O Si O Si O O O Si O O O O O Si Si O O O Si O O O O Si O O Si O O O O O Si O Si O Si Si Si O O O O Hf O O O Hf Hf O Hf O Hf Hf O O Hf O O O O Hf O O O O Hf Hf O O O Hf O O Hf O O O O Hf O Hf Hf O O Hf Hf Hf O O O O O O O O O Hf O O Hf Hf Hf Hf O O O O Hf O O O O O O Cs Ba Ba Ba Ba Ba O O Cs O O O Ba", "tags": "000101011001010100111011011100010111100000010000100101010111101011000101121212111112222212121112122222221121222112121211212212111121221211222111111111111111111", "positions_angstrom": [[7.743, 0.365, 5.643], [9.655, 6.299, 8.262], [7.18, 1.645, 6.518], [8.72, 7.292, 11.176], [1.966, 5.513, 5.845], [2.762, 3.805, 9.854], [10.245, 7.582, 7.476], [2.522, 9.338, 10.386], [4.056, 9.524, 10.971], [6.762, 8.245, 5.448], [7.498, 1.3, 8.096], [7.114, 10.197, 10.21], [8.402, 5.485, 7.611], [7.854, 0.816, 12.422], [0.429, 5.288, 8.183], [4.066, 6.444, 17.023], [3.124, 0.401, 6.869], [3.268, 7.054, 7.607], [1.861, 5.508, 15.236], [1.965, 3.572, 11.263], [7.178, 6.814, 11.256], [9.973, 4.476, 5.891], [5.668, 6.093, 11.138], [4.812, 7.056, 12.175], [5.882, 6.712, 7.436], [0.148, 5.443, 12.905], [8.884, 8.88, 11.534], [2.293, 7.985, 11.295], [1.796, 0.036, 7.739], [5.55, 1.588, 6.318], [4.544, 6.226, 8.194], [2.69, 6.642, 16.087], [3.195, 3.532, 8.286], [9.247, 6.809, 9.716], [3.157, 2.968, 14.134], [2.896, 4.558, 14.415], [9.724, 4.335, 13.498], [1.057, 1.199, 8.634], [6.973, 10.341, 8.645], [4.412, 6.795, 5.309], [4.245, 4.676, 7.811], [9.366, 8.758, 5.457], [4.045, 2.17, 8.394], [5.781, 4.535, 11.37], [7.913, 9.271, 6.037], [8.308, 4.665, 6.214], [7.144, 5.593, 5.41], [2.264, 9.379, 8.785], [2.332, 1.938, 14.978], [2.872, 6.86, 6.029], [5.365, 10.351, 8.287], [4.869, 6.457, 9.742], [7.734, 9.245, 7.686], [9.553, 0.628, 10.337], [6.051, 6.814, 5.824], [0.772, 2.502, 10.913], [7.751, 3.126, 6.188], [8.376, 10.413, 11.251], [0.841, 4.717, 16.143], [3.564, 8.864, 13.588], [1.01, 6.31, 14.042], [1.903, 3.441, 7.274], [9.737, 6.633, 12.226], [0.908, 4.65, 6.751], [1.225, 4.908, 11.765], [3.747, 8.29, 12.144], [0.64, 10.018, 6.768], [0.274, 8.526, 6.277], [4.538, 0.976, 7.436], [0.594, 1.075, 10.199], [1.712, 7.989, 5.639], [1.529, 10.499, 10.986], [4.4, 4.84, 16.782], [2.137, 5.815, 22.87], [10.13, 2.344, 20.358], [10.11, 2.32, 22.663], [3.219, 9.2, 18.888], [2.138, 9.316, 22.873], [4.656, 2.326, 20.634], [7.229, 7.749, 19.379], [5.706, 2.259, 18.869], [10.132, 5.814, 20.492], [0.392, 9.997, 16.148], [3.604, 9.314, 24.27], [6.268, 0.571, 23.168], [7.383, 2.322, 22.871], [4.856, 5.82, 22.686], [6.268, 7.569, 23.169], [7.897, 0.193, 17.218], [4.899, 0.568, 24.643], [0.804, 6.111, 18.935], [7.714, 4.071, 24.687], [10.02, 9.216, 20.549], [6.177, 4.021, 21.009], [7.202, 3.794, 17.044], [7.381, 9.321, 22.873], [0.355, 0.54, 20.997], [3.604, 2.314, 24.27], [8.86, 2.319, 24.251], [10.153, 7.57, 24.618], [7.712, 0.572, 24.686], [10.109, 5.819, 22.663], [3.602, 5.814, 24.268], [4.855, 9.32, 22.687], [0.843, 7.625, 21.055], [4.719, 5.88, 20.517], [2.456, 7.564, 24.686], [8.321, 9.712, 19.726], [2.456, 4.064, 24.686], [4.899, 7.566, 24.643], [1.024, 0.565, 23.151], [4.817, 2.816, 14.301], [4.476, 9.458, 20.492], [1.024, 4.064, 23.148], [0.427, 8.979, 18.775], [2.455, 0.564, 24.691], [9.267, 9.246, 16.994], [8.86, 5.818, 24.251], [2.062, 7.678, 19.358], [3.486, 0.775, 20.435], [10.154, 4.066, 24.619], [8.878, 8.37, 15.276], [10.151, 0.569, 24.619], [4.899, 4.068, 24.644], [8.936, 4.57, 19.524], [4.856, 2.321, 22.687], [6.015, 0.591, 21.008], [5.89, 9.332, 19.023], [7.026, 0.586, 18.992], [5.999, 7.59, 21.067], [2.138, 2.313, 22.872], [5.802, 4.09, 15.66], [1.023, 7.566, 23.148], [8.859, 9.319, 24.251], [7.121, 3.901, 19.124], [7.382, 5.82, 22.871], [0.646, 4.038, 21.005], [8.214, 2.106, 19.715], [7.714, 7.569, 24.685], [6.268, 4.07, 23.169], [10.109, 9.319, 22.663], [0.54, 2.139, 18.7], [3.704, 4.111, 20.349], [3.481, 7.542, 20.843], [5.196, 7.466, 16.68], [8.424, 7.566, 17.82], [8.572, 3.712, 10.742], [2.08, 4.048, 18.297], [6.26, 8.076, 14.609], [5.448, 2.016, 11.852], [2.141, 0.487, 17.543], [8.968, 5.741, 16.076], [8.804, 7.371, 20.605], [6.643, 5.476, 14.745], [9.67, 2.104, 15.257], [2.927, 2.897, 12.417], [3.57, 6.391, 18.598], [6.294, 5.851, 19.136], [0.792, 8.986, 13.954]]}, "structure_after_r2SCAN": {"cell_angstrom": [10.5, 10.5, 30.0], "elements": "O Si Si Si O O O Si O O O O O O O Si O O Si Si O O Si O O Si O O Si O Si O Si O Si O O O Si O O O O O Si Si O O O Si O O O O Si O O Si O O O O O Si O Si O Si Si Si O O O O Hf O O O Hf Hf O Hf O Hf Hf O O Hf O O O O Hf O O O O Hf Hf O O O Hf O O Hf O O O O Hf O Hf Hf O O Hf Hf Hf O O O O O O O O O Hf O O Hf Hf Hf Hf O O O O Hf O O O O O O Cs Ba Ba Ba Ba Ba O O Cs O O O Ba", "tags": "000101011001010100111011011100010111100000010000100101010111101011000101121212111112222212121112122222221121222112121211212212111121221211222111111111111111111", "positions_angstrom": [[7.743, 0.365, 5.643], [9.655, 6.299, 8.262], [7.18, 1.645, 6.518], [8.65, 7.277, 11.151], [1.966, 5.513, 5.845], [2.715, 3.798, 9.813], [10.245, 7.582, 7.476], [2.492, 9.349, 10.403], [3.999, 9.59, 11.029], [6.762, 8.245, 5.448], [7.498, 1.3, 8.096], [7.067, 10.176, 10.203], [8.402, 5.485, 7.611], [7.836, 0.823, 12.389], [0.429, 5.288, 8.183], [3.822, 6.12, 17.017], [3.124, 0.401, 6.869], [3.268, 7.054, 7.607], [1.836, 5.428, 15.046], [1.861, 3.552, 11.179], [7.126, 6.773, 11.177], [9.973, 4.476, 5.891], [5.595, 6.099, 11.151], [4.787, 7.104, 12.175], [5.882, 6.712, 7.436], [0.093, 5.415, 12.808], [8.825, 8.861, 11.511], [2.286, 7.981, 11.274], [1.796, 0.036, 7.739], [5.55, 1.588, 6.318], [4.544, 6.226, 8.194], [2.702, 6.552, 15.864], [3.195, 3.532, 8.286], [9.222, 6.835, 9.688], [2.998, 2.834, 13.986], [2.856, 4.453, 14.223], [9.682, 4.281, 13.375], [1.057, 1.199, 8.634], [6.973, 10.341, 8.645], [4.412, 6.795, 5.309], [4.245, 4.676, 7.811], [9.366, 8.758, 5.457], [4.045, 2.17, 8.394], [5.657, 4.536, 11.356], [7.913, 9.271, 6.037], [8.308, 4.665, 6.214], [7.144, 5.593, 5.41], [2.264, 9.379, 8.785], [2.123, 1.854, 14.832], [2.872, 6.86, 6.029], [5.365, 10.351, 8.287], [4.828, 6.483, 9.734], [7.734, 9.245, 7.686], [9.497, 0.574, 10.271], [6.051, 6.814, 5.824], [0.645, 2.514, 10.818], [7.751, 3.126, 6.188], [8.336, 10.396, 11.234], [0.789, 4.654, 15.923], [3.478, 8.858, 13.633], [1.015, 6.269, 13.874], [1.903, 3.441, 7.274], [9.668, 6.611, 12.178], [0.908, 4.65, 6.751], [1.144, 4.909, 11.63], [3.698, 8.314, 12.19], [0.64, 10.018, 6.768], [0.274, 8.526, 6.277], [4.538, 0.976, 7.436], [0.529, 1.056, 10.172], [1.712, 7.989, 5.639], [1.456, 10.489, 10.968], [4.148, 4.553, 16.665], [1.508, 5.457, 22.556], [9.539, 2.014, 20.05], [9.481, 1.962, 22.35], [2.669, 8.747, 18.575], [1.509, 8.958, 22.559], [4.114, 1.935, 20.328], [6.502, 7.378, 18.847], [5.144, 1.917, 18.518], [9.51, 5.467, 20.192], [-0.052, 10.001, 16.014], [2.974, 8.956, 23.957], [5.639, 0.213, 22.855], [6.754, 1.964, 22.557], [4.226, 5.462, 22.373], [5.639, 7.211, 22.855], [7.326, -0.175, 16.796], [4.269, 0.21, 24.329], [0.198, 5.749, 18.607], [7.085, 3.713, 24.374], [9.369, 8.839, 20.245], [5.603, 3.615, 20.72], [6.888, 3.488, 16.786], [6.751, 8.963, 22.56], [-0.277, 0.169, 20.657], [2.974, 1.956, 23.957], [8.231, 1.962, 23.938], [9.523, 7.212, 24.304], [7.083, 0.214, 24.372], [9.48, 5.461, 22.35], [2.973, 5.456, 23.955], [4.226, 8.962, 22.374], [0.199, 7.266, 20.741], [4.148, 5.497, 20.279], [1.826, 7.206, 24.373], [7.799, 9.372, 19.218], [1.826, 3.707, 24.373], [4.27, 7.208, 24.33], [0.394, 0.207, 22.838], [4.648, 2.61, 14.107], [3.917, 9.07, 20.203], [0.394, 3.706, 22.835], [-0.147, 8.601, 18.467], [1.826, 0.206, 24.378], [8.923, 9.048, 16.867], [8.231, 5.46, 23.937], [1.48, 7.286, 19.106], [2.914, 0.412, 20.046], [9.525, 3.708, 24.306], [8.846, 8.079, 15.127], [9.522, 0.211, 24.305], [4.27, 3.71, 24.331], [8.407, 4.12, 19.262], [4.227, 1.963, 22.374], [5.431, 0.236, 20.695], [5.285, 9.092, 18.682], [6.467, 0.244, 18.6], [5.377, 7.314, 20.676], [1.509, 1.955, 22.559], [5.55, 3.956, 15.445], [0.394, 7.208, 22.835], [8.23, 8.961, 23.937], [6.58, 3.511, 18.856], [6.753, 5.462, 22.558], [0.08, 3.694, 20.695], [7.631, 1.712, 19.409], [7.084, 7.211, 24.372], [5.639, 3.712, 22.856], [9.479, 8.961, 22.35], [-0.053, 1.823, 18.383], [3.145, 3.73, 20.107], [2.852, 7.173, 20.609], [5.048, 7.112, 17.028], [7.796, 7.348, 17.356], [8.423, 3.689, 10.816], [1.588, 3.674, 18.106], [6.09, 8.033, 14.954], [5.333, 1.917, 11.757], [1.811, 0.242, 17.429], [8.828, 5.499, 16.003], [8.164, 6.99, 20.096], [6.392, 5.446, 14.693], [9.372, 2.004, 15.223], [2.791, 2.788, 12.277], [3.025, 5.967, 18.431], [5.751, 5.418, 18.92], [0.502, 8.917, 13.893]]}, "run_times": ["melt and quench of 2 cells with the learned potential PET-MAD, 64 runs (159 atoms): 1,975 to 6,452 s each on 4 vCPUs (AMD EPYC, Intel Xeon).", "r²SCAN relaxation, 127 runs (159 atoms): 155 to 1,009 s each on 16 vCPUs (AMD EPYC, Intel Xeon).", "HSE06 single point, 4 runs (159 atoms): 439 to 896 s each on 16 vCPUs (AMD EPYC, Intel Xeon).", "r²SCAN relaxation (159 atoms): 468 s on 16 vCPUs (AMD EPYC)."]}